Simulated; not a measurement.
{"formula": "Sr2AlNbO6", "space_group": "Fm-3m", "property": "point defect", "of": {"defect": "N on O's site"}, "method": {"name": "HSE06 supercell at one k-point, with the atoms held where r²SCAN left them after a search in PBEsol, and corrected for its size", "program": "VASP 6.6.1, with our DFT code for the band gap and the permittivities, and pydefect 0.10.1 for the correction"}, "notes": ["Charges from +1 to −1 were calculated, in a supercell of 60 atoms whose images lie 9.5 Å apart. There, at one mean-value k-point, away from Γ, VASP relaxed ten defect structures with PBEsol, and then, with r²SCAN, the best at each charge that the defect held. A relaxation stops, often at its first step in the second functional, once it is predicted to gain under 4 meV more in the first or 8 meV in the second, and that gain is counted. One that runs out of steps may have up to 50 meV left. The size correction (after Kumagai and Oba) uses a static permittivity of 26.", "Each charge's spin was chosen at a k-point that splits degenerate levels, and in PBEsol unless another came close there, so a higher one may be the true one. Only the nearest neighbours are listed, so longer bonds may be left out.", "In such a compound of Nb, HSE06's gap may be too wide as well as too narrow, and the levels' depths err with it.", "The remaining notes are on the crystal's structure and ground state.", "In a wide-gap oxide of Ti, V, Nb, Ta, Mo or W, the gap in r²SCAN is typically 0 to 15% below the measured edge of absorption, by our tests."], "structure": {"cell": {"a": 7.788}, "sites": [["Sr", "8c", 0.25, 0.25, 0.25], ["Al", "4a", 0, 0, 0], ["Nb", "4b", 0.5, 0.5, 0.5], ["O", "24e", 0.2455, 0, 0]], "relaxed_in": "r²SCAN", "starting_structure": "a calculated one from the Materials Cloud three-dimensional crystals database, as copied in the data set Massive Atomic Diversity"}, "values": {"host_band_gap_eV": 4.51, "stable_charges": [1, 0, -1], "transition_levels": [{"charges": "+1/0", "above_valence_band_eV": 1.22, "below_conduction_band_eV": 3.3}, {"charges": "0/-1", "above_valence_band_eV": 1.46, "below_conduction_band_eV": 3.05}]}, "ground_state": {"method": "r²SCAN", "program": "our DFT code", "energy_above_hull_meV_per_atom": 0, "magnetic_order": "none"}, "notes_on_the_results": {"notes": ["VASP then ran HSE06 on three of the defect's structures and on the perfect cell, with the atoms held. Those are the states that were stable in r²SCAN or might become so, and the hybrid hasn't tested any other charge. The valence-band top is the perfect cell's highest level, moved by r²SCAN's step from its k-point to the true top, and the gap of 4.5 eV is HSE06's by our DFT code.", "As the Fermi level rises through the gap, the defect's charge goes from +1 to 0, then −1. (+1/0) lies 1.22 eV above the valence-band top and 3.30 eV below the conduction-band bottom. (0/−1) lies 1.46 eV above the valence-band top and 3.05 eV below the conduction-band bottom.", "Counting from the valence-band top, the study from r²SCAN's energies, in the same gap, has (+1/0) at 1.30 eV; (0/−1) at 1.59 eV.", "At a charge of −1, it has 1 Nb at 1.85 Å, 1 Al at 1.92 Å and 4 Sr at 2.75 Å, where O had 1 Al at 1.91 Å, 1 Nb at 1.98 Å and 4 Sr at 2.75 Å. At a charge of 0, with one unpaired electron and 63% of the atoms' spin on one N, it has 1 Al at 1.93 Å, 1 Nb at 2.02 Å and 4 Sr at 2.76 to 2.80 Å, where O had 1 Al at 1.91 Å, 1 Nb at 1.98 Å and 4 Sr at 2.75 Å. At a charge of +1, with two unpaired electrons and 66% of the atoms' spin on one N, it has 1 Al at 1.93 Å, 1 Nb at 2.17 Å and 4 Sr at 2.83 Å, where O had 1 Al at 1.91 Å, 1 Nb at 1.98 Å and 4 Sr at 2.75 Å."], "on_the_method": {"known_error": "Only two deep acceptors' levels were checked, which were 0.06 and 0.13 eV deeper than measured."}}, "run_times": {"this_property": ["Our DFT code, r²SCAN single point (10 atoms, 4×4×4 k-mesh): 4 s on 4 vCPUs (Intel Xeon 6975P-C).", "Our DFT code, HSE06 single point (10 atoms, 4×4×4 k-mesh): 8 s on 16 vCPUs (Intel Xeon).", "Our DFT code, r²SCAN single point with band energies (10 atoms, 6×6×6 k-mesh, bands at 4 k-points): 6 s on 4 vCPUs (Intel Xeon 6975P-C).", "Our DFT code, r²SCAN DFPT Γ-point phonons, permittivity and Born charges with their ground state (10 atoms, 4×4×4 k-mesh, further k-points of its own for the field's response): 24 s on 4 vCPUs (AMD EPYC).", "pydefect, finite-size charge corrections, 11 runs: 2 to 3 s each on 4 vCPUs (AMD EPYC), summing to 25 s.", "Its runs, timed or not, include those on the perfect crystal, and the semilocal search for the defect's structures."]}}